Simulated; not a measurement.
{"material": "amorphous SiO₂/largely crystalline HfO₂ with an oxide layer of 50% Pr and 50% Ti, at 3.6×10¹⁴ cations/cm²", "family": "thinner and thicker dipole layers between amorphous silica and largely crystalline hafnia", "design": {"dopant": "Pr", "codopant": "Ti", "share": 50, "cations": 4}, "added_cations_1e14_per_cm2": {"Pr": 1.81, "Ti": 1.81}, "method": "Learned potentials made this structure. NEP89 quenched the two films, and PET-MAD relaxed them, and then, with every mass set to 25 u, melted the middle of the stack at 5000 K, held it at 3200 K for 4.5 ps, cooled it to 1400 K in 9 ps and then to 100 K, and relaxed it. r²SCAN in our DFT code at 500 eV (PAW, Γ point, dipole correction) then relaxed it for up to 12 steps, towards 0.12 eV/Å. Atoms tagged 0 stayed where the potentials put them, and those tagged 2 moved as one body. The undoped stacks' and crystalline oxides' values were calculated beforehand in our DFT code, with the same PAW files. A threshold shift is the vacuum step of a blank, which is the same stack with a layer of HfO₂, less this stack's. The learned potential is poor for open 4f shells, so it melted La in place of Pr, and only the DFT relaxation tells the two apart. There Pr is trivalent, with its 4f electrons held in the core, so their levels are left out of the gap. The blank's layer has as many cations as this one. What HSE06 adds to the blank is taken from a blank with eight. No cell was tested for whether bonds still join the silica to the hafnia.", "check_against_measurements": "At this dose the method failed its check. With La, Al and Y, mean shifts from the blank were 0.165 V off, where predicting no shift gives 0.166, though the three came out in the measured order. From the stack with no layer, which wasn't the check's zero, they were 0.05 V off. The measured values were interpolated or scaled from other doses, and the other elements and quantities are unchecked at this one. No measured shift was compared for Pr. Measured with Ti alone, in other stacks: about +0.25 V for 1 nm of its oxide (Maeng et al., Applied Physics Letters 96, 082905, 2010).", "limits": "There is no silicon channel, gate metal or fixed charge, and the layer was put at the interface by hand. The potentials have no explicit long-range electrostatics. PET-MAD's energies favour large dipoles more than r²SCAN's do, so it probably exaggerates differences between layers. The slab's free faces can set its gap. The melt's height is fixed by an assumed volume for each oxide, which the added thickness mostly repeats.", "note": "This is one small glass. Its step scatters from glass to glass by 0.6 to 1.2 V, depending on the layer, so only the mean of many is a prediction. A state's shares are as our DFT code divides it among the atoms, and another division would give other shares.", "caution": "Some of these results are doubtful; see the notes after them.", "zero_of_the_shifts": "The blank only adds HfO₂ to HfO₂, which should shift nothing, yet its vacuum step lies 0.21 ± 0.05 V from that of the stack with no layer, for an unknown cause. So the zero of these shifts is unsure by about that much, and those from the blank were mostly more negative than the measured ones.", "threshold_shift_of_all_cells_V": {"mean": -0.266, "standard_error": 0.067, "cells": 128, "mean_from_the_stack_with_no_layer": -0.053}, "r2SCAN": {"vacuum_step_hafnia_less_silica_eV": -2.09, "slab_gap_eV": 2.834, "highest_filled_state_shares": {"O": 0.94, "Si": 0.05, "Hf": 0.0, "Pr": 0.0, "Ti": 0.0}, "lowest_empty_state_shares": {"O": 0.2, "Si": 0.0, "Hf": 0.03, "Pr": 0.0, "Ti": 0.76}, "threshold_shift_V": 0.719, "largest_force_left_eV_per_angstrom": 0.095, "dopants": {"Pr": {"effective_coordination_number": 5.26, "oxygen_bond_angstrom": 2.421, "share_of_its_oxygens_on_Si": 0.89, "share_of_its_oxygens_on_Hf": 0.22}, "Ti": {"effective_coordination_number": 4.47, "oxygen_bond_angstrom": 1.88, "share_of_its_oxygens_on_Si": 0.5, "share_of_its_oxygens_on_Hf": 0.7}}, "Si_O_Si_bridges": 39, "oxygens_on_one_Si": 17, "O_O_bonds": 0}, "structure_from_the_learned_potentials": {"cell_angstrom": [10.5, 10.5, 28.0], "elements": "O O O O O O O O O Si O O Si Si O Si Si Si O O O O O O O Si O O O O O Si O O O O O O O O O O Si Si Si O Si O O O Si O O O Si Si O O Si Si Si O Si O Si Si O O Si O Si Si O Hf O O O O O O O Hf Hf O O O Hf Hf O Hf O O O Hf Hf O Hf O O O Hf O O O O O O Hf O O O O Hf O O Hf O Hf Hf O O O O Hf O Hf O O O O O Hf O Hf Hf O Hf Hf O Hf O Hf O O Pr Pr Ti Ti O O O O O O O", "tags": "10010001001010111010110111011000110111100011001000000010111011111011000022212112122111212112221111111212121121222111112212211211122222122122212211111111111", "positions_angstrom": [[2.117, 1.946, 10.503], [7.977, 2.748, 6.978], [0.426, 9.484, 7.56], [3.925, 7.01, 12.973], [2.584, 2.646, 5.85], [4.185, 0.449, 6.312], [9.515, 9.741, 5.374], [1.455, 5.593, 9.943], [2.039, 4.202, 7.877], [7.746, 1.691, 8.174], [0.623, 8.757, 12.158], [6.371, 1.012, 7.717], [2.45, 0.732, 9.518], [0.568, 9.525, 5.934], [1.274, 3.767, 14.284], [5.226, 4.662, 9.696], [1.366, 4.861, 11.402], [9.56, 9.828, 8.348], [6.159, 0.373, 10.597], [1.297, 8.131, 5.436], [8.179, 5.892, 10.437], [4.001, 0.519, 9.631], [8.597, 4.931, 5.736], [7.026, 7.571, 12.115], [7.578, 2.296, 9.65], [1.06, 1.879, 11.726], [0.085, 3.268, 6.348], [6.617, 2.612, 15.081], [5.436, 5.52, 11.188], [8.351, 9.051, 7.593], [9.152, 0.88, 8.178], [5.559, 10.349, 6.97], [4.518, 4.488, 13.717], [0.551, 5.663, 12.595], [2.138, 6.81, 7.612], [1.642, 9.932, 10.013], [9.648, 9.324, 9.879], [7.028, 2.062, 18.576], [10.391, 0.797, 11.402], [9.245, 4.48, 8.32], [2.243, 1.184, 8.003], [7.773, 6.522, 7.688], [7.123, 6.094, 11.686], [4.198, 5.509, 12.51], [9.147, 3.828, 6.812], [1.614, 5.299, 5.554], [7.891, 8.858, 15.891], [8.038, 7.598, 5.351], [1.598, 0.23, 5.601], [6.657, 4.666, 8.947], [1.607, 3.85, 6.358], [4.051, 5.562, 8.87], [10.165, 6.702, 6.717], [6.602, 9.758, 5.83], [6.349, 2.017, 10.668], [1.216, 6.734, 6.277], [1.746, 1.34, 13.071], [9.616, 9.264, 18.659], [5.072, 9.845, 9.762], [2.69, 1.112, 6.434], [0.009, 4.7, 13.905], [2.955, 4.788, 11.745], [0.31, 9.751, 10.96], [4.789, 8.656, 10.73], [2.464, 0.553, 14.325], [8.066, 5.465, 8.868], [5.132, 3.094, 10.201], [6.82, 2.34, 12.187], [8.619, 6.443, 6.315], [5.19, 9.317, 8.202], [2.451, 5.576, 8.625], [8.099, 9.102, 5.981], [5.624, 4.037, 20.832], [4.154, 7.538, 22.219], [2.859, 2.291, 22.594], [4.581, 4.17, 16.726], [5.301, 9.287, 22.645], [7.054, 5.932, 18.997], [1.879, 0.682, 17.26], [8.154, 4.039, 20.642], [9.461, 8.571, 16.082], [6.741, 5.787, 21.122], [1.49, 2.29, 21.119], [1.815, 9.272, 18.934], [9.829, 0.739, 16.975], [4.946, 0.41, 17.123], [1.491, 9.289, 21.117], [3.097, 3.902, 15.061], [0.052, 2.287, 22.646], [3.333, 0.586, 18.576], [4.633, 7.672, 17.051], [2.86, 9.292, 22.592], [2.858, 5.794, 22.593], [4.154, 0.537, 22.222], [8.569, 4.166, 18.438], [1.827, 2.383, 19.096], [3.212, 4.059, 18.558], [4.351, 2.387, 18.56], [4.352, 5.787, 18.771], [7.052, 4.241, 17.146], [8.493, 7.612, 18.6], [2.904, 7.539, 20.634], [1.969, 3.768, 16.973], [5.299, 5.787, 22.644], [6.964, 9.271, 19.036], [8.109, 5.79, 22.598], [9.538, 2.337, 18.923], [5.832, 2.449, 16.953], [0.374, 4.04, 20.832], [4.323, 9.268, 18.903], [0.375, 7.54, 20.832], [0.053, 9.289, 22.645], [9.405, 7.539, 22.224], [3.189, 1.813, 15.105], [1.35, 10.044, 15.099], [5.762, 5.885, 17.402], [9.97, 3.93, 16.98], [0.831, 5.628, 16.751], [4.153, 4.037, 22.222], [8.154, 0.539, 20.64], [10.32, 5.882, 15.017], [8.11, 2.291, 22.599], [8.156, 7.538, 20.64], [0.523, 2.282, 17.532], [1.478, 7.663, 16.996], [6.742, 2.289, 21.124], [7.061, 8.869, 14.574], [7.403, 10.168, 16.81], [1.819, 5.763, 18.838], [2.904, 0.54, 20.636], [5.626, 0.539, 20.832], [9.407, 0.538, 22.223], [0.376, 0.539, 20.828], [1.489, 5.791, 21.119], [2.994, 7.574, 18.473], [5.301, 2.288, 22.649], [6.742, 9.289, 21.122], [8.443, 0.514, 18.478], [5.628, 7.538, 20.831], [9.404, 4.038, 22.226], [8.11, 9.292, 22.597], [0.593, 9.545, 17.025], [2.902, 4.039, 20.638], [0.051, 5.789, 22.647], [1.776, 7.878, 13.88], [5.507, 9.078, 12.853], [7.412, 3.365, 13.601], [5.652, 9.254, 17.595], [7.183, 7.632, 16.948], [3.436, 9.868, 13.773], [9.595, 6.016, 18.252], [0.583, 3.44, 11.604], [9.217, 3.693, 13.801], [2.492, 5.794, 15.557], [7.209, 5.043, 12.903]]}, "structure_after_r2SCAN": {"cell_angstrom": [10.5, 10.5, 28.0], "elements": "O O O O O O O O O Si O O Si Si O Si Si Si O O O O O O O Si O O O O O Si O O O O O O O O O O Si Si Si O Si O O O Si O O O Si Si O O Si Si Si O Si O Si Si O O Si O Si Si O Hf O O O O O O O Hf Hf O O O Hf Hf O Hf O O O Hf Hf O Hf O O O Hf O O O O O O Hf O O O O Hf O O Hf O Hf Hf O O O O Hf O Hf O O O O O Hf O Hf Hf O Hf Hf O Hf O Hf O O Pr Pr Ti Ti O O O O O O O", "tags": "10010001001010111010110111011000110111100011001000000010111011111011000022212112122111212112221111111212121121222111112212211211122222122122212211111111111", "positions_angstrom": [[2.184, 2.133, 10.419], [7.977, 2.748, 6.978], [0.426, 9.484, 7.56], [4.058, 7.43, 12.888], [2.584, 2.646, 5.85], [4.185, 0.449, 6.312], [9.515, 9.741, 5.374], [1.449, 5.71, 9.901], [2.039, 4.202, 7.877], [7.746, 1.691, 8.174], [0.61, 9.056, 12.259], [6.371, 1.012, 7.717], [2.499, 0.843, 9.525], [0.568, 9.525, 5.934], [1.457, 4.271, 14.32], [5.247, 4.743, 9.726], [1.428, 5.119, 11.403], [9.56, 9.828, 8.348], [6.16, 0.476, 10.678], [1.297, 8.131, 5.436], [8.21, 6.023, 10.38], [4.054, 0.612, 9.6], [8.597, 4.931, 5.736], [7.14, 7.712, 12.172], [7.583, 2.33, 9.634], [1.144, 2.129, 11.656], [0.085, 3.268, 6.348], [6.856, 3.087, 15.045], [5.5, 5.771, 11.115], [8.351, 9.051, 7.593], [9.152, 0.88, 8.178], [5.559, 10.349, 6.97], [4.68, 4.962, 13.639], [0.618, 5.991, 12.521], [2.138, 6.81, 7.612], [1.689, 10.079, 10.088], [9.687, 9.453, 9.918], [7.41, 2.806, 18.513], [10.461, 1.045, 11.381], [9.245, 4.48, 8.32], [2.243, 1.184, 8.003], [7.773, 6.522, 7.688], [7.185, 6.272, 11.626], [4.288, 5.923, 12.417], [9.147, 3.828, 6.812], [1.614, 5.299, 5.554], [8.21, 9.53, 15.766], [8.038, 7.598, 5.351], [1.598, 0.23, 5.601], [6.657, 4.666, 8.947], [1.607, 3.85, 6.358], [4.051, 5.562, 8.87], [10.165, 6.702, 6.717], [6.602, 9.758, 5.83], [6.42, 2.123, 10.734], [1.216, 6.734, 6.277], [1.879, 1.7, 13.01], [9.978, 9.99, 18.635], [5.106, 9.925, 9.743], [2.69, 1.112, 6.434], [0.171, 5.178, 13.92], [3.024, 5.163, 11.734], [0.323, 9.966, 10.995], [4.895, 8.745, 10.731], [2.738, 1.026, 14.22], [8.066, 5.465, 8.868], [5.188, 3.218, 10.358], [7.021, 2.442, 12.206], [8.619, 6.443, 6.315], [5.19, 9.317, 8.202], [2.451, 5.576, 8.625], [8.099, 9.102, 5.981], [6.024, 4.759, 20.703], [4.554, 8.26, 22.09], [3.259, 3.013, 22.465], [4.889, 4.838, 16.613], [5.701, 10.009, 22.516], [7.421, 6.654, 18.85], [2.224, 1.362, 17.149], [8.554, 4.761, 20.513], [9.735, 9.148, 16.186], [7.141, 6.509, 20.993], [1.89, 3.013, 20.99], [2.194, 9.973, 18.805], [10.183, 1.396, 16.863], [5.292, 1.117, 17.032], [1.891, 10.011, 20.988], [3.318, 4.416, 14.988], [0.452, 3.009, 22.517], [3.686, 1.285, 18.454], [4.938, 8.381, 16.92], [3.26, 10.014, 22.462], [3.258, 6.516, 22.464], [4.554, 1.26, 22.093], [8.901, 4.85, 18.325], [2.2, 3.077, 18.97], [3.574, 4.766, 18.441], [4.709, 3.085, 18.487], [4.722, 6.498, 18.638], [7.381, 4.934, 17.018], [8.861, 8.331, 18.413], [3.304, 8.261, 20.505], [2.294, 4.449, 16.899], [5.699, 6.509, 22.515], [7.329, 9.981, 18.905], [8.508, 6.512, 22.469], [9.904, 3.011, 18.822], [6.165, 3.157, 16.915], [0.774, 4.762, 20.703], [4.684, 9.963, 18.801], [0.775, 8.262, 20.702], [0.452, 10.011, 22.516], [9.805, 8.261, 22.095], [3.42, 2.341, 14.939], [1.673, 10.529, 15.062], [6.114, 6.583, 17.26], [10.294, 4.601, 16.898], [1.134, 6.284, 16.647], [4.553, 4.759, 22.093], [8.554, 1.261, 20.511], [10.54, 6.449, 14.95], [8.51, 3.013, 22.47], [8.556, 8.26, 20.511], [0.858, 2.954, 17.429], [1.819, 8.306, 16.896], [7.142, 3.012, 20.995], [7.482, 9.553, 14.392], [7.743, 10.852, 16.681], [2.196, 6.455, 18.733], [3.304, 1.262, 20.507], [6.026, 1.262, 20.703], [9.807, 1.26, 22.094], [0.775, 1.261, 20.699], [1.889, 6.513, 20.989], [3.358, 8.254, 18.346], [5.701, 3.01, 22.52], [7.142, 10.011, 20.993], [8.803, 1.198, 18.357], [6.028, 8.26, 20.702], [9.804, 4.76, 22.097], [8.51, 10.014, 22.468], [0.954, 10.204, 16.977], [3.302, 4.762, 20.509], [0.451, 6.512, 22.518], [2.048, 8.365, 13.855], [5.74, 9.394, 12.763], [7.687, 3.587, 13.523], [5.987, 9.951, 17.488], [7.445, 8.332, 16.809], [3.717, 10.341, 13.67], [9.944, 6.707, 18.153], [0.692, 3.686, 11.595], [9.421, 4.132, 13.855], [2.712, 6.395, 15.364], [7.299, 5.169, 12.787]]}, "notes_on_the_results": {"known_limit": "Where our DFT code holds a lanthanide's 4f shell in the core, it uses pslibrary's PAW files with an added f projector. That projector was set by agreement with VASP, so a repeat in VASP isn't wholly independent. "}, "run_times": ["melt and quench of 2 cells with the learned potential PET-MAD, 64 runs (155 atoms): 2,982 to 7,378 s each on 4 vCPUs (AMD EPYC, Intel Xeon).", "r²SCAN relaxation in our DFT code, 128 runs (155 atoms): 131 to 1,157 s each on 16 vCPUs (AMD EPYC, Intel Xeon).", "HSE06 single point in our DFT code, 4 runs (155 atoms): 582 to 663 s each on 16 vCPUs (AMD EPYC)."]}